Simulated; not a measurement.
{"formula": "GdDyH2I4", "space_group": "P-6m2", "property": "band gap", "method": {"name": "HSE06, without phonons or spin–orbit coupling", "program": "our DFT code", "known_error": "In our tests on six semiconductors with 4f electrons in the core, HSE06's gap was narrower than the measured one, mostly an edge of absorption, by 0.35 eV on average and by up to 0.6."}, "notes": ["Whether the gap is direct is judged in the zone of the magnetic cell, which is 4 times as large as the crystal's primitive cell and folds its bands.", "Spin–orbit coupling, which is left out, may narrow this gap.", "In our tests on 207 iodides, it took 0.2 eV off the gap in the median, and up to 0.5.", "Real 4f levels can lie within the gap, and absorb light below it.", "HSE06 with spin–orbit coupling isn't set up here for magnets.", "The remaining notes are on the crystal's structure and ground state.", "Dy is calculated as trivalent, with its 4f electrons held in the core, so their moment and levels are left out. Its PAW file is pslibrary's, regenerated with an added f projector that was set by agreement with VASP.", "r²SCAN+rVV10 can choose the wrong magnetic order, or give one to a crystal that really has none."], "structure": {"cell": {"a": 3.995, "c": 15.436}, "sites": [["Gd", "1a", 0, 0, 0], ["Dy", "1b", 0, 0, 0.5], ["H", "1c", "1/3", "2/3", 0], ["H", "1f", "2/3", "1/3", 0.5], ["I", "2h", "1/3", "2/3", 0.3642], ["I", "2i", "2/3", "1/3", 0.138]], "relaxed_in": "r²SCAN+rVV10", "starting_structure": "a calculated one from the Open Quantum Materials Database"}, "values": {"band_gap_eV": 3.67, "gap_type": "indirect", "least_direct_gap_eV": 3.84, "band_gap_with_spin_orbit_eV": null}, "ground_state": {"method": "r²SCAN+rVV10", "program": "our DFT code", "energy_above_hull_meV_per_atom": 0, "band_gap_eV": 2.69, "magnetic_order_without_the_4f_moments_of_Dy": "antiferromagnetic"}, "repeats": [{"of": "relaxation and ground state", "report": ["Where the record gives no value, any figure that this repeat has for it isn't a value either.", "VASP relaxed GdDyH₂I₄ again in r²SCAN+rVV10, from our DFT code's structure but with its own starting spins, with VASP's own PAW files and energies of the elements. Our DFT code's values are in brackets.", "It has space group P-6m2, with a = 4.000 Å (3.995 Å), c = 15.489 Å (15.436 Å), and no atom shifted by more than 0.006 Å within the cell.", "Formation energy: −1.387 eV per atom (−1.395).", "Volume: 26.83 Å³ per atom (26.67).", "Gap in HSE06: 3.52 eV (3.67).", "Gap in r²SCAN+rVV10: 2.43 eV (2.69).", "Net moment: 7.00 μB per formula unit (0.00).", "Largest site moment: 6.89 μB (6.89).", "Magnetism: undecided, since the lowest states are too close to rank with confidence. One has opposed spins and no net moment, and the results here are for another, which is ferromagnetic, with a net moment of 7.00 μB per formula unit (μ₀M = 0.380 T). The moments within atomic spheres, whose radii are about 0.4 of each atom's shortest bond and so grow with it, are Gd 6.89, I2 −0.03 μB. Dy's 4f moment is left out, since its 4f electrons are held in the core.", "No state is clearly lower than this one, of those found from five collinear starts. On the structure relaxed from parallel spins, rougher runs with fewer k-points give the states these energies in meV per Gd, by the share of Gd–Gd pairs that are opposed: 2/3 at 4.00 Å, 1/3 at 6.93 Å and all at 15.49 Å, −2.4; 2/3 at 4.00 Å, 2/3 at 6.93 Å and all at 15.49 Å, −2.4; 2/3 at 4.00 Å, 2/3 at 6.93 Å and none at 15.49 Å, −2.3; none at 4.00 Å, none at 6.93 Å and all at 15.49 Å, 0.0; parallel, 0. With each relaxed and with the full k-points, the best other state lies 2.3 meV per Gd lower. That is within these runs' error, and here parallel spins are shown. The gap depends on the order: in r²SCAN+rVV10 and on the same k-points, the other state, with opposed spins and no net moment, has a gap that is 0.10 eV wider.", "VASP holds the 4f electrons of Dy in the core too. The f projector that our DFT code uses there was set by agreement with VASP, so this repeat isn't wholly independent."], "run_times": {"this_calculation": ["The learned potential PET-OMat, finite-difference Hessian to precondition DFT's relaxation, 3 runs: from 7 s (8 atoms) to 13 s (32 atoms) on 4 vCPUs (AMD EPYC), summing to 29 s."]}}], "run_times": {"this_property": ["Our DFT code, HSE06 single point with band energies (32 atoms, 9 k-points, bands at 6 k-points, spin-polarised): 16 min on 32 vCPUs (Intel Xeon)."]}}